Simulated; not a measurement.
{"material": "amorphous Zr₅₆Ba₄₄ oxide", "nominal_atomic_percent": {"Ba": 17.19, "O": 60.94, "Zr": 21.88}, "how_its_cells_were_made": "The learned potential PET-MAD-S 1.6 cooled 6 melts of about 100 atoms (starting temperature 4200 to 4500 K) at 92 to 99 K/ps, with its pressure corrected to DFT's, to 45% of their starting temperature, and then to 300 K in a few ps. VASP, in r²SCAN+rVV10 without spin, then relaxed each glass's atoms and volume at 0 K. Springs kept the hot anions from pairing. So fast a quench leaves more disorder than a real glass has, and the composition may really crystallise or unmix.", "cell": "Number 2 of 6. One cell's values scatter about the glass's.", "atoms_in_the_cell": {"Ba": 17, "O": 61, "Zr": 22}, "structure": {"method": "A learned potential's quench, last relaxed in r²SCAN+rVV10 by our DFT code.", "cubic_cell_side_angstrom": 11.768, "positions_angstrom": {"Ba": [[9.31, 9.97, 9.31], [0.94, 9.01, 7.77], [2.98, 6.65, 10.7], [3.14, 6.24, 5.71], [9.72, 7.81, 5.3], [9.16, 5.57, 1.87], [10.55, 4.75, 7.77], [6.05, 2.08, 4.69], [3.81, 10.61, 5.2], [5.15, 8.67, 8.44], [1.9, 3.6, 8.46], [3.95, 4.33, 2.03], [11.18, 0.78, 6.9], [0.41, 3.2, 1.19], [7.04, 1.64, 8.16], [9.24, 9.62, 1.18], [2.25, 2.0, 4.95]], "O": [[9.61, 2.38, 8.58], [8.56, 5.94, 7.04], [4.54, 0.53, 0.21], [1.01, 10.84, 5.33], [4.59, 4.33, 10.9], [5.12, 8.6, 3.79], [10.38, 0.37, 4.16], [10.6, 3.75, 3.13], [8.32, 1.07, 10.96], [8.19, 1.82, 2.81], [11.08, 6.46, 3.38], [8.11, 3.91, 4.82], [2.07, 8.12, 0.98], [9.46, 10.32, 6.52], [7.03, 11.34, 1.31], [11.38, 1.81, 10.92], [10.99, 10.67, 11.33], [11.64, 9.61, 2.3], [8.48, 9.8, 3.57], [7.64, 6.67, 4.31], [9.87, 7.08, 9.34], [1.54, 4.94, 3.09], [7.24, 9.36, 11.17], [2.33, 7.57, 3.54], [1.81, 4.24, 5.77], [11.05, 7.56, 0.69], [4.74, 10.25, 1.69], [6.02, 3.76, 6.84], [11.65, 6.25, 5.98], [7.26, 4.27, 9.48], [11.02, 3.15, 5.63], [1.07, 5.63, 0.46], [1.82, 11.0, 0.17], [0.81, 5.78, 9.27], [6.52, 11.19, 4.55], [5.78, 6.47, 10.06], [6.46, 5.48, 1.54], [6.04, 6.29, 7.44], [4.71, 8.88, 11.01], [3.2, 10.25, 7.71], [2.02, 1.3, 7.3], [4.61, 7.17, 1.44], [5.87, 2.72, 0.52], [7.58, 8.42, 8.47], [7.08, 8.23, 1.9], [2.49, 10.49, 2.93], [2.53, 1.19, 9.98], [2.82, 2.42, 0.74], [8.35, 3.46, 0.33], [5.24, 5.39, 4.37], [4.53, 2.58, 8.93], [4.73, 0.78, 6.61], [0.15, 11.1, 8.84], [8.39, 1.32, 5.77], [3.52, 5.51, 8.24], [0.74, 8.32, 10.28], [4.06, 1.27, 3.21], [7.91, 6.41, 11.27], [5.37, 11.41, 9.5], [10.46, 4.53, 10.76], [1.23, 1.0, 2.64]], "Zr": [[0.44, 11.1, 3.48], [9.62, 2.68, 10.49], [5.6, 10.65, 11.36], [3.11, 0.37, 1.75], [5.26, 4.68, 8.58], [0.88, 6.75, 2.19], [0.72, 0.21, 10.5], [3.59, 0.45, 8.19], [6.05, 6.8, 3.13], [6.48, 10.07, 2.91], [7.88, 6.6, 8.97], [4.13, 2.23, 10.99], [8.67, 11.24, 4.99], [0.12, 4.82, 4.62], [0.56, 9.31, 0.26], [3.45, 8.69, 2.3], [6.29, 7.65, 0.02], [6.69, 4.56, 11.43], [9.48, 2.55, 4.31], [11.35, 6.41, 10.65], [7.02, 5.31, 5.85], [7.47, 1.59, 0.97]]}}, "density": {"method": "The volume that VASP's r²SCAN+rVV10 gave after the learned potential's quench.", "known_error": "It was 4% from the measured density (root mean square) in 45 oxide glasses and dense films.", "g_per_cm3": 5.42}, "thermal_conductivity": {"method": "Calculated by the harmonic theory of Allen and Feldman, in r²SCAN+rVV10 without spin, by our plane-wave PAW DFT code. That relaxed the cell's atoms again at its volume, to 0.003 eV/Å, and found its force constants by perturbation theory, at 500 eV and Γ. They were interpolated to 4×4×4 wavevectors, with the long-ranged forces of the Born charges. A mode's diffusivity sums its couplings to the others by the heat flux, and we gave that sum's delta function a Gaussian's standard deviation of 0.91 meV, which is four spacings of the lower half of the modes. The modes have Bose–Einstein statistics, and the structure is frozen at every temperature. Anharmonicity, the long free paths of sound waves, any electrons' heat and a film's interfaces are left out.", "known_error": "It usually reads low, and it failed its check on films. For about 55 bulk oxide glasses at room temperature, it gave a median 0.8 of the measured value, and 0.65 to 1.1 for eight in ten. About a quarter of those were measured as diffusivities, which we multiplied by our own heat capacities. For 19 oxide and nitride films the median was 0.8 too, but that range was 0.5 to 1.6, and it predicted the changes between one laboratory's films no better than assuming none. In–Zn and In–Ga–Zn oxides read 0.45 to 0.75, and no oxide of Hf or Zr could be checked. Other temperatures are nearly unchecked, and the cold values can be much lower still, as Si₃N₄'s was at 100 K.", "cautions": ["Some of these results are doubtful; see the notes after them."], "at_300_k_w_per_m_k": 0.69, "along_x_y_and_z_at_300_k_w_per_m_k": [0.667, 0.738, 0.663], "by_temperature_w_per_m_k": {"100 K": 0.38, "150 K": 0.506, "200 K": 0.592, "250 K": 0.65, "300 K": 0.69, "400 K": 0.736, "500 K": 0.761, "600 K": 0.776}, "notes_on_the_results": {"cautions": ["In this cell, some interpolated modes away from Γ are imaginary, and are left out."]}}, "dielectric_response": {"method": "Perturbation theory in r²SCAN+rVV10 by our DFT code, on a shifted 2×2×2 mesh, with the ions' part from the harmonic modes at Γ. One soft mode can dominate that part in a cell.", "known_error": "These weren't themselves checked against measurements. In 356 oxide cells both constants were a median 2% above those of a method in VASP, whose static constant erred by about 25% against measured oxides. That one was 1.6 to 1.8 times too high for five of nine films with much La or Zr, and only 0.4 to 0.6 of the four highest measured constants, those of Nb₂O₅, SrTa₂O₆, LaLuO₃ and a bismuth borate.", "electronic_dielectric_constant": 3.98, "static_dielectric_constant": 24.4, "mean_born_charges_e": {"Ba": 2.78, "O": -2.47, "Zr": 4.7}}, "run_times": ["r²SCAN+rVV10 relaxation, perturbation theory with a field and Allen–Feldman sums in our DFT code (100 atoms): 721 s on 16 vCPUs (AMD EPYC)."]}